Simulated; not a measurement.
{"formula": "TiOBr", "space_group": "Pmmn", "property": "lattice thermal conductivity", "of": {"temperature_K": 600}, "method": {"name": "the phonons' Boltzmann equation with three-phonon, four-phonon and isotope scattering but none by spins, and wave-like tunnelling between branches, on forces from r²SCAN+U+rVV10", "program": "The DFT code, phono3py 4.13 and FourPhonon 1.3, with our own scripts for the force constants", "known_error": "In our test of r²SCAN+rVV10 near 300 K on 14 crystals of layers or chains, and none of molecules, it was typically a factor of 1.4 from the measured value, and mostly too high. None of those was a metal or a magnet, or held hydrogen."}, "notes": ["The conductivity is a mean over directions, for the perfect lattice as it is at 0 K, whether or not that survives to this temperature.", "The force constants were fitted to the forces in 76 randomly displaced supercells, with Born charges found by perturbation theory with PBEsol+U, on the crystal as relaxed in that, with a U of 4 eV on Ti.", "Across weak bonds the value is the least sure: in three layered crystals, other random supercells moved it by 11 to 24%, and the ratio of the best direction to the worst by up to 37%.", "The strongest bonds set the cubic forces' share, which says little of a loosely held atom.", "The carriers' medians are weighted by the heat that each mode carries, and that of the free path needn't be the product of the other two. These medians follow whichever modes still carry the heat, so more scattering can raise them.", "The carriers' speed along a direction is only its part that way, and the figures that name no direction are of the mean.", "Branches are counted from the lowest at each wavevector.", "The phonons' mesh has 2,023 wavevectors, and a listed mode's share of the heat is that of all its equivalent wavevectors together. The modes nearest Γ also stand for the longer waves that the mesh misses, so their shares, and those of the lowest frequencies, depend on the mesh. The four-phonon rates are sampled at random, so the lifetime and share of a mode that is scattered mostly that way can be far off.", "Tunnelling between branches is in the conductivity, and is left out of the shares of the heat and of the medians.", "The heat capacity and the diffusivity too are the vibrations' alone.", "Wavevectors q are in the reciprocal axes of the conventional cell.", "The remaining notes are on the crystal's structure and ground state.", "r²SCAN+U+rVV10 can choose the wrong magnetic order, or give one to a crystal that really has none.", "A U can give moments to a compound with one d electron that really has none, as it does the metal SrVO₃, and VO₂, whose ions really pair."], "caution": "Some of these results are doubtful; see the notes after them.", "values": {"conductivity_W_per_m_K": 4.1, "conductivity_by_axis_W_per_m_K": {"a": 4.8, "b": 6.9, "c": 0.59}, "isotopically_pure_conductivity_W_per_m_K": 4.1, "conductivity_in_100_nm_grains_W_per_m_K": 3.4, "conductivity_by_axis_within_one_100_nm_grain_W_per_m_K": {"a": 3.9, "b": 6.0, "c": 0.41}, "frequency_below_which_heat_is_carried_in_100_nm_grains_cm-1": {"50%": 110, "90%": 544}, "percent_of_heat_by_the_lowest_three_branches_in_100_nm_grains": 38, "lattice_thermal_diffusivity_mm2_per_s": 2.0, "isochoric_heat_capacity_MJ_per_m3_K": 2.1, "heat_carriers": {"median_free_path_nm": 6.6, "median_speed_km_per_s": 2.9, "median_lifetime_ps": 2.7, "percent_of_heat_capacity_that_carries_half_the_heat": 5.2}, "heat_carriers_along_the_best_direction": {"median_speed_km_per_s": 2.9, "median_lifetime_ps": 1.5, "percent_of_heat_capacity_that_carries_half_the_heat": 3.5}, "heat_carriers_along_the_worst_direction": {"median_speed_km_per_s": 1.6, "median_lifetime_ps": 27, "percent_of_heat_capacity_that_carries_half_the_heat": 0.09}, "frequency_below_which_heat_is_carried_cm-1": {"50%": 92, "90%": 499}, "percent_of_heat_by_frequency_cm-1": {"0 to 100": 53, "100 to 200": 19, "200 to 300": 9, "300 to 400": 6, "400 to 500": 3, "500 to 600": 5, "over 600": 5}, "percent_of_heat_by_branch": {"1": 12, "2": 17, "3": 19, "4": 9, "5": 7, "6": 3, "7 to 18": 34}, "modes_that_carry_the_most_heat": [{"branch": 2, "at": "q = (0, 1/17, 0)", "equivalent_wavevectors": 2, "frequency_cm-1": 17, "speed_km_per_s": 3.2, "lifetime_ps": 150, "percent_of_heat": 2.6}, {"branch": 2, "at": "q = (1/17, 0, 0)", "equivalent_wavevectors": 2, "frequency_cm-1": 18, "speed_km_per_s": 2.9, "lifetime_ps": 120, "percent_of_heat": 1.9}, {"branch": 3, "at": "q = (1/17, 0, 0)", "equivalent_wavevectors": 2, "frequency_cm-1": 27, "speed_km_per_s": 4.8, "lifetime_ps": 43, "percent_of_heat": 1.8}, {"branch": 3, "at": "q = (1/17, 0, 1/7)", "equivalent_wavevectors": 4, "frequency_cm-1": 30, "speed_km_per_s": 4.3, "lifetime_ps": 28, "percent_of_heat": 1.6}, {"branch": 2, "at": "q = (0, 1/17, 1/7)", "equivalent_wavevectors": 4, "frequency_cm-1": 21, "speed_km_per_s": 3.0, "lifetime_ps": 50, "percent_of_heat": 1.3}, {"branch": 2, "at": "q = (1/17, 0, 1/7)", "equivalent_wavevectors": 4, "frequency_cm-1": 20, "speed_km_per_s": 2.7, "lifetime_ps": 49, "percent_of_heat": 1.1}, {"branch": 2, "at": "q = (1/17, 1/17, 1/7)", "equivalent_wavevectors": 8, "frequency_cm-1": 29, "speed_km_per_s": 3.1, "lifetime_ps": 16, "percent_of_heat": 0.8}, {"branch": 3, "at": "q = (1/17, 1/17, 1/7)", "equivalent_wavevectors": 8, "frequency_cm-1": 40, "speed_km_per_s": 3.6, "lifetime_ps": 11, "percent_of_heat": 0.8}], "heat_capacity_weighted_anharmonic_linewidth_percent_of_frequency": 4.9, "that_linewidth_without_four_phonon_scattering_percent": 3.1, "cubic_forces_at_classical_thermal_displacements_percent_of_harmonic": 24, "four_phonon_percent_of_heat_carrying_phonons_scattering": 25, "tunnelling_percent_of_conductivity": 6}, "structure": {"origin_choice": 2, "cell": {"a": 3.522, "b": 3.777, "c": 8.505}, "sites": [["Ti", "2a", 0.25, 0.25, 0.1106], ["O", "2b", 0.25, 0.75, 0.0495], ["Br", "2b", 0.25, 0.75, 0.6706]], "relaxed_in": "r²SCAN+U+rVV10 (U = 1.4 eV on Ti)", "starting_structure": "a measured one from the Crystallography Open Database"}, "ground_state": {"method": "r²SCAN+U+rVV10", "program": "dft", "energy_above_hull_meV_per_atom": 0, "magnetic_order": "antiferromagnetic"}, "notes_on_the_results": {"notes": ["The forces are those of the antiferromagnetic state that was calculated, at 0 K. Its spins or orbitals then have less symmetry than the crystal, so the fit averages the force constants over their domains, and misses the harmonic forces by 1.6%. Heat that the spins carry is left out, and so is their scattering of phonons. That scattering would lower the lattice's part, above all where the spins are disordered. In our test at 300 K, MnF₂, MnO and MnTe, and NiO and Fe₂O₃ with a U, came out at 0.7 to 1.4 times their measured conductivities, but Cr₂O₃ at 3.4 times.", "The conductivity would be 52% higher without four-phonon scattering, and 3% lower in the relaxation-time approximation. The rise without four-phonon scattering is more than those collisions' share suggests, partly since it rests on modes with little other scattering, which are sampled coarsely.", "Our own correction for the longest sound waves, which phono3py's mesh samples poorly, gives 7% of the conductivity.", "The grains' walls are taken to scatter every phonon. The conductivity in grains includes 0.24 W/(m K) of tunnelling, which was calculated again with the walls' scattering added to the modes' widths. The values by axis within one grain include tunnelling.", "Tunnelling isn't calculated again for the mean values without four-phonon scattering and with one isotope of each element, but is held at 0.23 W/(m K).", "By the fitted force constants, the lowest optical mode at Γ is 56 cm⁻¹, moving the atoms mostly along b, with 100% of its kinetic energy on Br; and the lowest mode of the waves that double the cell, at q = (0, 0, 1/2), is 25 cm⁻¹, moving the atoms mostly along b, with 47% of its kinetic energy on Br, 40% on Ti and 13% on O. Under 40 cm⁻¹ the fit can be off by tens of cm⁻¹, and can hide a weak instability. A mode can be low because its atoms are heavy, so these shares needn't show which atom is held most loosely.", "At 600 K its phonons are strongly damped. Heat then also shifts their frequencies, which is left out, and can change the value by a third or more.", "A separate calculation of its harmonic spectrum, by frozen waves, found no imaginary mode at its own wavevectors."]}, "run_times": {"this_property": ["Drawing of randomly displaced supercells: 1 s on 4 vCPUs (AMD EPYC).", "r²SCAN+U+rVV10 single point, 80 runs (spin-polarised): from 15 s (36 atoms, 2×2×2 k-mesh) to 1.9 min (60 atoms, 24 k-points) on 16 vCPUs, summing to 52 min.", "PBEsol+U single point, 4 runs (12 atoms, spin-polarised): from 6 s (24 k-points, light settings) to 8 s (40 k-points) on 4 vCPUs (AMD EPYC), summing to 28 s.", "PBEsol+U search for the lowest filling of the orbitals, 2 runs (12 atoms, 12 k-points, spin-polarised, light settings): 3 to 37 s each on 4 vCPUs (AMD EPYC).", "PBEsol+U relaxation (12 atoms, 40 k-points, spin-polarised, 8 steps): 26 s on 4 vCPUs (AMD EPYC).", "PBEsol+U relaxation (12 atoms, 168 k-points, spin-polarised, 2 steps): 12 s on 16 vCPUs (AMD EPYC).", "PBEsol+U single point with band energies, 3 runs (12 atoms, 168 k-points, spin-polarised): from 9 s (bands at 27 k-points) to 14 s (bands at 96 k-points) on 16 vCPUs (AMD EPYC), summing to 34 s.", "PBEsol+U DFPT permittivity and Born charges with their ground state (12 atoms, 72 k-points, further k-points of its own for the field's response, spin-polarised): 35 s on 16 vCPUs (AMD EPYC).", "phono3py and FourPhonon, phonon Boltzmann transport with three-phonon scattering and randomly sampled four-phonon processes, after a fit of force constants to given forces (6 atoms, 2,023 three-phonon q-points): 4.7 min on 16 vCPUs (AMD EPYC).", "Together these used 16 vCPU-hours."]}}